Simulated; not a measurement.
{"formula": "Ca3ScAg4", "space_group": "P4/mmm", "property": "orbital make-up of the electronic states", "method": {"name": "r²SCAN, with Löwdin's projections of the states", "program": "our DFT code", "known_error": "In our tests on 61 crystals, our DFT code and VASP agreed within 0.05 eV on a centre and 1 point on a share nine times in ten, but another choice of orbitals often changes a share by 10 to 60% of itself, and typically moves a centre by 0.1 eV, or by 0.3 for an early metal's d and 0.7 for a metal's p."}, "notes": ["Our DFT code projects the states on free atoms' orbitals, made orthogonal by Löwdin's method, and our own script averages over energy, so counts and shares are approximate.", "A shell's centre is the mean energy of the middle 80% of its filled states, over all its element's atoms, and its marks are the means around their 10% and 90% points. Its count includes its share of the bonds, so a formally empty shell has one too.", "Energies are from the Fermi level, and states are counted down to −12 eV, or −17 for Sc 3d. A shell may have gaps between its marks, so its centre is a mean and needn't be a level. Weight in a distant band can pull a mark far out, and the centre too.", "Densities of states are of both spins, and are converged to about 5%, except beside narrow peaks and in dips. Those at the Fermi level are averaged over about 0.1 eV, so beside a steep edge they take in its tail.", "The empty d shell of Ca is projected on for the shares, and not for the counts.", "The d shells of Ca and Sc are wide enough to take in part of the neighbours' states, so their weight in the filled states and at the Fermi level can be too high."], "caution": "Some of these results are doubtful; see the notes after them.", "structure": {"cell": {"a": 3.589, "c": 14.655}, "sites": [["Ca", "1a", 0, 0, 0], ["Ca", "2g", 0, 0, 0.2599], ["Sc", "1b", 0, 0, 0.5], ["Ag", "2h", 0.5, 0.5, 0.1284], ["Ag", "2h", 0.5, 0.5, 0.3975]], "relaxed_in": "r²SCAN", "starting_structure": "a calculated one from the Alexandria database"}, "values": {"filled_shells": {"Sc 3d": {"electrons_per_atom": 1.9, "centre_eV": -1.67, "lower_mark_eV": -5.3, "upper_mark_eV": -0.2}, "Ag 4d": {"electrons_per_atom": 9.9, "centre_eV": -5.13, "lower_mark_eV": -5.5, "upper_mark_eV": -4.7}}, "states_at_the_fermi_level_per_eV_per_atom": 0.85, "mean_states_per_eV_per_atom_in_ranges_from_the_fermi_level": {"−1.5 to 0 eV": 0.41, "−0.3 to 0 eV": 0.66, "0 to 0.3 eV": 0.8, "0 to 1.5 eV": 0.74}, "shares_at_the_fermi_level_percent": {"Ca 3d": 37, "Sc 3d": 18, "Ag 4d": 3, "the rest": 41}, "states_at_the_fermi_level_per_eV_per_atom_of_its_element": {"Ca 3d": 0.85, "Sc 3d": 1.25, "Ag 4d": 0.048}}, "ground_state": {"method": "r²SCAN", "program": "our DFT code", "energy_above_hull_meV_per_atom": 33, "magnetic_order": "none"}, "notes_on_the_results": {"notes": ["Within 1.5 eV of the Fermi level the density of states, per eV and atom and averaged over about 0.1 eV, is highest (1.00) at the upper end of that range. Within 1.5 eV of the Fermi level it is lowest (0.25) at −1.20 eV.", "The rest of the states lies in shells that aren't named, such as most elements' outer s, or in no orbital, as between the atoms. At the Fermi level it is so large that the named shells are a poor description. Most metals' empty p shells aren't projected on, so their neighbours' counts and shares take in part of that weight."]}, "run_times": {"this_property": ["Our DFT code, r²SCAN single point with density of states, 2 runs (8 atoms, 300 k-points, 1,620-point k-mesh for the density of states): 15 to 16 s each on 16 vCPUs (AMD EPYC).", "Of these, the runs added for the analysis of the shells (methods run: r²SCAN) used 4.3 vCPU-minutes.", "Of these, the runs added for the analysis of the Fermi level (methods run: r²SCAN) used 4.0 vCPU-minutes.", "A calculation may also rest on runs that weren't added for it."]}}